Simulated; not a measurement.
{"series": "The ions of HfCp₄₋ₙFₙ, in the gas", "what_changes": "the number of Cp ligands that F replaces, n", "about": "These values are gathered from the members' own records, and the series may have further members that aren't given here. A pair of members is compared in the methods that have both. The methods disagree on it if two put it in opposite orders, each by more than any stated margin, and it's otherwise too close to tell if one is within that margin. Signs are counted likewise. A percentage is null where the mean size is within the margin. Agreement between methods doesn't show that they're right.", "quantities": [{"quantity": "the vertical ionisation energy, in eV", "methods_and_checks": ["Single points in PySCF, in a triple-zeta basis with diffuse functions (quadruple zeta for CCSD(T)), on ωB97X-D3(BJ) structures, with a shared spin–orbit shift and, unless the value is vertical, zero-point energy. A member may never have been made. The check that follows covers only the members that are marked as within it. On 24 measured vertical ionisation energies of transition metals' compounds (d⁰ and d¹⁰ halides and oxides, metallocenes and two carbonyls), ωB97M-V is off by a mean of 0.22 eV (2.3%), which passes the limit of 5% that was set beforehand, as do its trends."], "members": [{"member": "HfCp2F2", "ωB97M-V": 8.76, "PBE0-D3(BJ)": 8.47, "r²SCAN-D4": 8.3, "B2GP-PLYP-D3(BJ)": 8.61}, {"member": "HfCpF3", "ωB97M-V": 9.87, "PBE0-D3(BJ)": 9.8, "r²SCAN-D4": 9.66, "B2GP-PLYP-D3(BJ)": 9.9}, {"member": "HfF4", "note": "ωB97M-V is 0.38 eV from CCSD(T) for this value, so the main value is unsure.", "ωB97M-V": 15.04, "PBE0-D3(BJ)": 14.44, "r²SCAN-D4": 13.82, "B2GP-PLYP-D3(BJ)": 14.96, "CCSD(T)": 15.42}], "agreement": {"margin": 0.05, "all methods": {"on_each_member's_sign": {"agree": 3, "disagree": 0}, "on_each_pair's_order": {"agree": 3, "disagree": 0}}, "PBE0-D3(BJ) against ωB97M-V": {"on_each_member's_sign": {"agree": 3, "disagree": 0}, "on_each_pair's_order": {"agree": 3, "disagree": 0}, "mean_difference": -0.32, "mean_absolute_difference_as_percent_of_the_mean_size": 2.9, "mean_absolute_difference_in_changes_between_members_as_percent_of_their_mean_size": 8.4}, "r²SCAN-D4 against ωB97M-V": {"on_each_member's_sign": {"agree": 3, "disagree": 0}, "on_each_pair's_order": {"agree": 3, "disagree": 0}, "mean_difference": -0.63, "mean_absolute_difference_as_percent_of_the_mean_size": 5.6, "mean_absolute_difference_in_changes_between_members_as_percent_of_their_mean_size": 16.1}, "B2GP-PLYP-D3(BJ) against ωB97M-V": {"on_each_member's_sign": {"agree": 3, "disagree": 0}, "on_each_pair's_order": {"agree": 3, "disagree": 0}, "mean_difference": -0.0667, "mean_absolute_difference_as_percent_of_the_mean_size": 0.8, "mean_absolute_difference_in_changes_between_members_as_percent_of_their_mean_size": 2.9}}}, {"quantity": "the adiabatic ionisation energy, in eV", "methods_and_checks": ["Single points in PySCF, in a triple-zeta basis with diffuse functions (quadruple zeta for CCSD(T)), on ωB97X-D3(BJ) structures, with a shared spin–orbit shift and, unless the value is vertical, zero-point energy. A member may never have been made. Each ion has the lowest form that any start reached. Other isomers weren't searched for, and may lie lower. The check that follows covers only the members that are marked as within it. On 23 measured adiabatic ionisation energies of transition metals' compounds (small oxides, carbonyls, Cp compounds and three monofluorides), ωB97M-V is off by a mean of 0.22 eV (2.9%), which passes the limit of 5% that was set beforehand, as do its trends."], "members": [{"member": "HfCp2F2", "ωB97M-V": 8.39, "PBE0-D3(BJ)": 8.17, "r²SCAN-D4": 8.03, "B2GP-PLYP-D3(BJ)": 8.34}, {"member": "HfCpF3", "ωB97M-V": 9.33, "PBE0-D3(BJ)": 9.27, "r²SCAN-D4": 9.16, "B2GP-PLYP-D3(BJ)": 9.37}, {"member": "HfF4", "ωB97M-V": 14.04, "PBE0-D3(BJ)": 13.87, "r²SCAN-D4": 13.72, "B2GP-PLYP-D3(BJ)": 14.25, "CCSD(T)": 14.34}], "agreement": {"margin": 0.05, "all methods": {"on_each_member's_sign": {"agree": 3, "disagree": 0}, "on_each_pair's_order": {"agree": 3, "disagree": 0}}, "PBE0-D3(BJ) against ωB97M-V": {"on_each_member's_sign": {"agree": 3, "disagree": 0}, "on_each_pair's_order": {"agree": 3, "disagree": 0}, "mean_difference": -0.15, "mean_absolute_difference_as_percent_of_the_mean_size": 1.4, "mean_absolute_difference_in_changes_between_members_as_percent_of_their_mean_size": 2.8}, "r²SCAN-D4 against ωB97M-V": {"on_each_member's_sign": {"agree": 3, "disagree": 0}, "on_each_pair's_order": {"agree": 3, "disagree": 0}, "mean_difference": -0.283, "mean_absolute_difference_as_percent_of_the_mean_size": 2.7, "mean_absolute_difference_in_changes_between_members_as_percent_of_their_mean_size": 3.4}, "B2GP-PLYP-D3(BJ) against ωB97M-V": {"on_each_member's_sign": {"agree": 3, "disagree": 0}, "on_each_pair's_order": {"agree": 3, "disagree": 0}, "mean_difference": 0.0667, "mean_absolute_difference_as_percent_of_the_mean_size": 0.9, "mean_absolute_difference_in_changes_between_members_as_percent_of_their_mean_size": 4.6}}}, {"quantity": "the adiabatic electron affinity, in eV", "methods_and_checks": ["Single points in PySCF, in a triple-zeta basis with diffuse functions (quadruple zeta for CCSD(T)), on ωB97X-D3(BJ) structures, with a shared spin–orbit shift and, unless the value is vertical, zero-point energy. A member may never have been made. Each ion has the lowest form that any start reached. Other isomers weren't searched for, and may lie lower. The check that follows covers only the members that are marked as within it. On 36 measured adiabatic electron affinities of transition metals' compounds (mostly oxides and carbonyls, with only two halides), ωB97M-V is off by a mean of 0.20 eV (9.8%), which passes the limit of 12% that was set beforehand, as do its trends."], "members": [{"member": "HfCp2F2", "note": "In ωB97M-V the anion lies above the neutral and a free electron, so it's at best metastable. HfCp2F2⁻ holds its electron so weakly that more diffuse functions might bind it markedly more.", "ωB97M-V": -0.27, "PBE0-D3(BJ)": -0.16, "r²SCAN-D4": -0.09, "B2GP-PLYP-D3(BJ)": -0.25}, {"member": "HfCpF3", "note": "In ωB97M-V the anion lies above the neutral and a free electron, so it's at best metastable.", "ωB97M-V": -0.15, "PBE0-D3(BJ)": -0.11, "r²SCAN-D4": -0.06, "B2GP-PLYP-D3(BJ)": -0.15}, {"member": "HfF4", "ωB97M-V": 0.38, "PBE0-D3(BJ)": 0.41, "r²SCAN-D4": 0.43, "B2GP-PLYP-D3(BJ)": 0.4, "CCSD(T)": 0.41}], "agreement": {"margin": 0.05, "all methods": {"on_each_member's_sign": {"agree": 3, "disagree": 0}, "on_each_pair's_order": {"agree": 2, "disagree": 0, "too_close_to_tell": 1}}, "PBE0-D3(BJ) against ωB97M-V": {"on_each_member's_sign": {"agree": 3, "disagree": 0}, "on_each_pair's_order": {"agree": 2, "disagree": 0, "too_close_to_tell": 1}, "mean_difference": 0.06, "mean_absolute_difference_as_percent_of_the_mean_size": 22.5, "mean_absolute_difference_in_changes_between_members_as_percent_of_their_mean_size": 12.3}, "r²SCAN-D4 against ωB97M-V": {"on_each_member's_sign": {"agree": 3, "disagree": 0}, "on_each_pair's_order": {"agree": 2, "disagree": 0, "too_close_to_tell": 1}, "mean_difference": 0.107, "mean_absolute_difference_as_percent_of_the_mean_size": 40.0, "mean_absolute_difference_in_changes_between_members_as_percent_of_their_mean_size": 20.0}, "B2GP-PLYP-D3(BJ) against ωB97M-V": {"on_each_member's_sign": {"agree": 3, "disagree": 0}, "on_each_pair's_order": {"agree": 3, "disagree": 0}, "mean_difference": 0.0133, "mean_absolute_difference_as_percent_of_the_mean_size": 5.0, "mean_absolute_difference_in_changes_between_members_as_percent_of_their_mean_size": 3.1}}}, {"quantity": "the peak of the total cross section for ionisation by electrons, in Å²", "methods_and_checks": ["The binary-encounter-Bethe (BEB) model, on PySCF's Hartree–Fock orbitals with its threshold moved to DFT's ionisation energy, or on G₀W₀'s levels from ωB97X-D3(BJ). Both have core potentials beyond Ne. On 1 measured peak cross section of a transition metal's compound, BEB on Hartree–Fock's levels is off by 0.30 Å² (2.0%), but that is too few to judge."], "members": [{"member": "HfCp2F2", "BEB on Hartree–Fock's levels": 25.4, "BEB on G₀W₀'s levels": 29.4}, {"member": "HfCpF3", "BEB on Hartree–Fock's levels": 15.5, "BEB on G₀W₀'s levels": 17.9}, {"member": "HfF4", "BEB on Hartree–Fock's levels": 7.08, "BEB on G₀W₀'s levels": 8.18}], "agreement": {"BEB on G₀W₀'s levels against BEB on Hartree–Fock's levels": {"on_each_member's_sign": {"agree": 3, "disagree": 0}, "on_each_pair's_order": {"agree": 3, "disagree": 0}, "mean_difference": 2.5, "mean_absolute_difference_as_percent_of_the_mean_size": 15.6, "mean_absolute_difference_in_changes_between_members_as_percent_of_their_mean_size": 15.8}}}, {"quantity": "the mean static electronic polarisability, in Å³", "methods_and_checks": ["ωB97M-V without its VV10 term, in PySCF, with all electrons in x2c-TZVPPall and diffuse functions. The polarisability is the electronic part alone, from the dipole in small static fields. The check that follows covers only the members that are marked as within it. On 16 measured polarisabilities (of hydrides, halides, three metallocenes and OsO4), ωB97M-V is off by a mean of 0.31 Å³ (3.6%), which passes the limit of 6% that was set beforehand, as do its trends."], "members": [{"member": "HfCp2F2", "ωB97M-V": 20.1}, {"member": "HfCpF3", "ωB97M-V": 12.5}, {"member": "HfF4", "ωB97M-V": 5.09}]}]}